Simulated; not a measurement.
{"formula": "Ag5Ga2", "space_group": "C2/c", "property": "electric field gradients and quadrupole couplings", "method": {"name": "r²SCAN", "program": "dft", "known_error": "In our tests on 74 crystals, 83 quadrupole couplings of various elements lay typically 10% from the measured ones, and within 25% four times in five, though small ones can be far off."}, "notes": ["The gradients are for atoms at rest. Vzz is the tensor's principal value of largest size. A coupling is the size of eQVzz/h, for the isotope's tabulated quadrupole moment Q (Stone, IAEA, INDC(NDS)-0833, 2021). A site's number counts its element's sites in the structure's order."], "caution": "Some of these results are doubtful; see the notes after them.", "structure": {"cell": {"a": 12.774, "b": 5.037, "c": 7.391, "beta": 95.05}, "sites": [["Ag", "4e", 0, 0.1865, 0.25], ["Ag", "8f", 0.137, 0.1704, 0.9597], ["Ag", "8f", 0.2159, 0.3369, 0.3199], ["Ga", "8f", 0.0761, 0.3292, 0.6041]], "relaxed_in": "r²SCAN", "starting_structure": "a calculated one from the Alexandria database"}, "values": {"sites": {"Ag1": {"Vzz_1e21_V_per_m2": 2.64, "asymmetry": 0.29}, "Ag2": {"Vzz_1e21_V_per_m2": -0.81, "asymmetry": 0.95}, "Ag3": {"Vzz_1e21_V_per_m2": -1.01, "asymmetry": 0.7}, "Ga": {"Vzz_1e21_V_per_m2": -2.07, "asymmetry": 0.57, "Vzz_axis": "at 43° to its shortest bond (to Ag)", "isotope": "69Ga", "quadrupole_coupling_size_MHz": 8.57, "highest_NQR_line_MHz": 4.51}}}, "ground_state": {"method": "r²SCAN", "program": "dft", "energy_above_hull_meV_per_atom": 24, "magnetic_order": "none"}, "notes_on_the_results": {"notes": ["At Ga, a coarser mesh of k-points changes the gradient by 6%.", "By Löwdin's projections, Ga's p orbital along the axis of Vzz holds 0.90 electrons, and the two across it 0.84 each on average. These counts move charge from anions to cations, so they compare only between sites with like neighbours, and to about 0.03 electron. In our tests an imbalance of under 0.2 electron followed the gradient poorly.", "At Ag1, Ag2 and Ag3, a coarser mesh of k-points may change the gradient by up to a quarter, or by 0.04 × 10²¹ V/m² where it is small.", "Where the asymmetry is near 1, Vzz's sign and axis say little."]}, "run_times": {"this_property": ["r²SCAN single point with electric field gradients, 2 runs (14 atoms): 15 s (384 k-points) and 37 s (900 k-points) on 16 vCPUs (AMD EPYC).", "r²SCAN single point (14 atoms, 400 k-points): 28 s on 16 vCPUs (AMD EPYC).", "Together these used 21 vCPU-minutes."]}}